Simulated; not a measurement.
{"formula": "Hf3Cu4Si2", "space_group": "P-62m", "property": "electron–phonon coupling and superconductivity", "method": {"name": "Harmonic phonons and their coupling to the electrons by linear response in r²SCAN, without spin–orbit coupling, and then the isotropic Eliashberg equations, with an assumed μ* of 0.13, the conventional value (arXiv:cond-mat/9604124), which we take at the phonons' root mean square energy", "program": "dft", "known_error": "In our tests on 39 superconductors it gave 0.3 to 5.5 times the measured transition temperature, and typically 1.3 times, on 20 its λ was typically 1.5 times the value inferred from experiment, and a few metals that hardly superconduct, or don't, got transitions of up to 12 K."}, "notes": ["The mesh of phonons stands for a supercell 12 Å wide. The electrons' smearing of 0.4 eV, with which the phonons were calculated, can hide a weak charge-density wave. For the sums over the Fermi surface, the phonons and their coupling were interpolated onto a much denser mesh.", "A transition temperature of zero means that none was found down to 0.1 K."], "caution": "Some of these results are doubtful; see the notes after them.", "structure": {"cell": {"a": 6.264, "c": 3.958}, "sites": [["Hf", "3f", 0.4129, 0, 0], ["Cu", "1a", 0, 0, 0], ["Cu", "3g", 0.7533, 0, 0.5], ["Si", "2d", "1/3", "2/3", 0.5]], "relaxed_in": "r²SCAN", "starting_structure": "a calculated one from the Materials Project"}, "values": {"electron_phonon_coupling_lambda": 0.27, "lambda_by_the_element_that_moves": {"Hf": 0.13, "Cu": 0.11, "Si": 0.04}, "three_lowest_branches_share_of_lambda_percent": 20, "most_strongly_coupled_share_of_the_zone_that_gives_half_of_lambda_percent": 22, "superconducting_temperature_K": 0.0, "superconducting_temperature_at_other_mu_star_K": {"0.10": 0, "0.16": 0}, "superconducting_temperature_anisotropic_K": 0.0, "sommerfeld_coefficient_with_phonon_enhancement_mJ_per_K2_per_mol_of_formula_units": 10, "states_of_both_spins_at_fermi_level_per_eV_per_atom": 0.37, "plasma_energy_eV": 2.5, "root_mean_square_fermi_speed_1e6_m_per_s": 0.31, "coupling_weighted_logarithmic_mean_phonon_energy_meV": 17, "coupling_weighted_root_mean_square_phonon_energy_meV": 22, "lambda_times_mean_square_phonon_energy_meV2": 130, "phonon_energy_below_which_half_of_lambda_lies_meV": 17, "highest_phonon_energy_meV": 48}, "ground_state": {"method": "r²SCAN", "program": "dft", "energy_above_hull_meV_per_atom": 0, "magnetic_order": "none"}, "notes_on_the_results": {"notes": ["The density of states is averaged over much less than 0.1 eV, and a mean over that range differs from it.", "With an eighth of the points on the mesh for the Fermi surface, λ comes out 1% lower. The full mesh's density of states is within 3% of the converged one. The phonons' own mesh wasn't refined. At q = (0, 0, 0.5) and q = (0.5, 0, 0.5) in the reciprocal axes of the cell that is given, where a distortion would double the primitive cell, the phonons are merely interpolated, so an instability there could be missed."]}, "run_times": {"this_property": ["r²SCAN single point, 2 runs (9 atoms): 7 s (96 k-points) and 54 s (832 k-points) on 4 vCPUs.", "r²SCAN relaxation (9 atoms, 360 k-points, 3 steps): 16 s on 4 vCPUs (AMD EPYC).", "r²SCAN DFPT electron–phonon coupling with its ground state, Boltzmann resistivity and Eliashberg equations (9 atoms, 324 k-points, 12-point q-mesh, 6,144-point fine k- and q-mesh): 15 min on 60 vCPUs (Intel Xeon).", "Together these used 15 vCPU-hours."]}}